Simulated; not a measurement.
{"material": "amorphous SiO₂/largely crystalline HfO₂ with an oxide layer of 75% P and 25% Pr", "family": "dipole layers between amorphous silica and largely crystalline hafnia", "design": {"dopant": "P", "codopant": "Pr", "share": 25}, "added_cations_1e14_per_cm2": {"P": 5.44, "Pr": 1.81}, "method": "Learned potentials made this structure. NEP89 quenched the two films, and PET-MAD relaxed them, and then, with every mass set to 25 u, melted the middle of the stack at 5000 K, held it at 3200 K for 4.5 ps, cooled it to 1400 K in 9 ps and then to 100 K, and relaxed it. r²SCAN in our DFT code at 500 eV (PAW, Γ point, dipole correction) then relaxed it for up to 12 steps, towards 0.12 eV/Å. Atoms tagged 0 stayed where the potentials put them, and those tagged 2 moved as one body. The undoped stacks' and crystalline oxides' values were calculated beforehand in our DFT code, with the same PAW files. A threshold shift is the vacuum step of a blank, which is the same stack with a layer of HfO₂, less this stack's. The learned potential is poor for open 4f shells, so it melted La in place of Pr, and only the DFT relaxation tells the two apart. There Pr is trivalent, with its 4f electrons held in the core, so their levels are left out of the gap. In trials with P alone, no chain of bonds joined the silica to the hafnia in 3 of 16 cells. The shift of such a cell is that of two separate faces with the oxide between them, and not of a bonded gate stack.", "check_against_measurements": "This method missed its check: for six elements, differences between mean shifts were 0.32 V off, where 0.25 was allowed and predicting no change gives 0.44. That supports a large change's direction, and not its size. The other quantities are unchecked. No measured shift was compared for P. No measured shift was compared for Pr.", "limits": "There is no silicon channel, gate metal or fixed charge, and the layer was put at the interface by hand. The potentials have no explicit long-range electrostatics. PET-MAD's energies favour large dipoles more than r²SCAN's do, so it probably exaggerates differences between layers. The slab's free faces can set its gap. The melt's height is fixed by an assumed volume for each oxide, which the added thickness mostly repeats.", "note": "This is one small glass. Its step scatters from glass to glass by 0.6 to 1.2 V, depending on the layer, so only the mean of many is a prediction. A state's shares are as our DFT code divides it among the atoms, and another division would give other shares.", "caution": "Some of these results are doubtful; see the notes after them.", "zero_of_the_shifts": "The blank only adds HfO₂ to HfO₂, which should shift nothing, yet its vacuum step lies 0.26 ± 0.05 V from that of the stack with no layer, for an unknown cause. So the zero of these shifts is unsure by about that much, and those from the blank were mostly more negative than the measured ones.", "threshold_shift_of_all_cells_V": {"mean": -0.481, "standard_error": 0.098, "cells": 127, "mean_from_the_stack_with_no_layer": -0.208}, "r2SCAN": {"vacuum_step_hafnia_less_silica_eV": -2.589, "slab_gap_eV": 3.169, "highest_filled_state_shares": {"Si": 0.04, "O": 0.96, "Hf": 0.0, "P": 0.0, "Pr": 0.0}, "lowest_empty_state_shares": {"Si": 0.0, "O": 0.39, "Hf": 0.61, "P": 0.0, "Pr": 0.0}, "threshold_shift_V": 1.217, "largest_force_left_eV_per_angstrom": 0.087, "dopants": {"P": {"effective_coordination_number": 3.94, "oxygen_bond_angstrom": 1.535, "share_of_its_oxygens_on_Si": 0.26, "share_of_its_oxygens_on_Hf": 0.65}, "Pr": {"effective_coordination_number": 4.56, "oxygen_bond_angstrom": 2.396, "share_of_its_oxygens_on_Si": 0.55, "share_of_its_oxygens_on_Hf": 0.55}}, "Si_O_Si_bridges": 42, "oxygens_on_one_Si": 13, "O_O_bonds": 0}, "structure_from_the_learned_potentials": {"cell_angstrom": [10.5, 10.5, 30.0], "elements": "Si Si Si O Si O Si O O O O Si Si Si Si O O Si O Si Si O O Si O Si O O Si O O Si O Si O Si Si O Si Si Si O O O O O O O O Si O O O O Si O O O O O O O O O O O O O O O O O O Hf Hf O O O O O O O O O Hf O O O O O O O O Hf O O O Hf O Hf O O Hf O Hf Hf Hf O O O Hf O O Hf Hf O O Hf O O Hf Hf O O O Hf Hf O O Hf Hf O Hf O O O O Hf Hf O O Hf O O O O P O O O O P O P O O O O O O O P Pr O O O P Pr P O", "tags": "10111100011101110101110110100110100001000111000001010100100100000101011121111211211122212221211122121122112222222211222211212111121121211212122111111111111111111111111111", "positions_angstrom": [[2.894, 7.36, 12.265], [4.583, 10.281, 6.122], [4.556, 5.996, 10.456], [8.7, 10.098, 14.319], [10.103, 9.289, 14.488], [8.261, 3.979, 10.109], [7.96, 3.932, 8.508], [3.571, 0.845, 5.364], [2.392, 4.998, 7.626], [0.482, 0.358, 11.479], [5.782, 6.726, 9.694], [9.018, 5.02, 11.143], [2.43, 1.911, 5.881], [3.044, 2.764, 16.07], [3.859, 2.936, 10.357], [3.072, 1.379, 10.032], [4.439, 0.126, 7.725], [1.62, 4.541, 11.701], [9.932, 1.533, 7.38], [9.438, 0.932, 11.287], [7.596, 10.187, 12.995], [4.353, 6.858, 11.838], [4.771, 2.489, 8.903], [0.743, 9.268, 11.572], [4.815, 4.406, 10.613], [3.667, 1.329, 8.526], [3.188, 6.398, 9.671], [2.744, 3.464, 5.453], [8.448, 7.494, 6.679], [7.614, 6.217, 15.505], [4.133, 2.428, 12.053], [3.612, 7.319, 6.409], [1.874, 6.093, 12.24], [7.721, 10.218, 5.94], [0.664, 5.128, 5.76], [2.115, 6.365, 8.458], [6.062, 6.389, 8.147], [8.499, 10.142, 11.677], [2.249, 4.91, 6.001], [8.604, 1.15, 8.234], [9.87, 1.815, 5.776], [2.424, 3.838, 10.509], [10.465, 8.58, 10.332], [8.961, 6.456, 10.346], [9.361, 3.34, 5.439], [0.924, 1.578, 5.312], [7.606, 2.42, 8.049], [9.434, 7.773, 7.957], [8.337, 8.736, 5.638], [9.953, 7.335, 9.432], [4.711, 6.505, 7.287], [2.211, 3.732, 13.076], [7.852, 10.403, 7.553], [7.025, 8.661, 13.139], [9.651, 4.77, 6.183], [9.295, 4.494, 7.755], [0.694, 6.353, 9.147], [6.132, 10.405, 5.595], [3.072, 6.178, 5.353], [0.057, 4.512, 11.418], [4.128, 8.732, 5.823], [7.008, 7.414, 7.373], [8.808, 6.131, 5.848], [6.715, 4.896, 8.137], [2.352, 7.602, 7.419], [0.285, 8.838, 13.105], [8.712, 0.802, 5.197], [2.272, 8.673, 11.553], [2.51, 1.845, 7.508], [9.133, 1.046, 9.715], [8.241, 5.051, 12.524], [9.029, 2.162, 12.19], [8.543, 1.595, 24.73], [3.807, 5.238, 17.498], [5.578, 8.381, 19.602], [5.26, 4.384, 18.93], [6.54, 6.5, 19.721], [8.513, 3.346, 22.775], [9.499, 1.505, 21.238], [3.608, 2.293, 14.573], [0.859, 8.581, 24.803], [1.91, 4.753, 20.256], [9.682, 6.749, 18.964], [9.632, 5.122, 21.043], [4.668, 5.084, 23.259], [8.547, 8.588, 24.739], [8.51, 10.335, 22.783], [3.305, 6.884, 16.104], [5.788, 3.337, 22.963], [3.298, 1.588, 24.742], [8.516, 6.846, 22.774], [9.612, 3.327, 19.006], [0.543, 6.84, 22.974], [2.513, 2.889, 20.858], [4.346, 8.335, 21.108], [9.858, 8.622, 21.173], [3.299, 8.579, 24.73], [7.257, 6.837, 24.356], [9.23, 10.297, 19.26], [9.923, 5.092, 23.261], [1.791, 5.79, 17.858], [7.29, 8.579, 20.699], [7.252, 3.341, 24.356], [3.264, 6.817, 22.782], [0.222, 5.101, 18.917], [2.901, 6.928, 20.59], [9.923, 8.587, 23.272], [3.258, 10.34, 22.785], [3.259, 3.328, 22.776], [3.297, 5.075, 24.736], [9.924, 1.589, 23.268], [0.856, 1.59, 24.798], [0.854, 5.089, 24.794], [7.255, 10.339, 24.364], [7.426, 8.128, 14.932], [7.662, 4.837, 17.596], [0.536, 3.339, 22.977], [2.008, 10.335, 24.373], [6.108, 8.585, 24.787], [0.537, 10.336, 22.99], [8.722, 3.046, 17.15], [8.545, 3.203, 20.713], [6.102, 5.088, 24.785], [4.035, 6.748, 18.975], [8.544, 5.096, 24.726], [8.685, 7.059, 20.628], [5.522, 1.759, 18.823], [4.238, 2.225, 20.396], [6.951, 4.478, 20.836], [2.007, 6.831, 24.366], [7.922, 0.055, 20.65], [10.227, 4.564, 16.88], [4.667, 1.589, 23.265], [1.753, 8.399, 20.079], [6.105, 1.594, 24.789], [9.594, 7.952, 15.251], [5.998, 10.375, 19.507], [4.675, 8.583, 23.263], [0.589, 10.057, 19.941], [5.782, 10.338, 22.979], [7.05, 1.898, 20.397], [2.007, 3.335, 24.364], [5.789, 6.833, 22.965], [1.516, 1.29, 20.424], [4.728, 4.298, 13.585], [2.564, 4.298, 15.887], [7.009, 5.014, 16.227], [3.919, 2.98, 17.43], [4.013, 9.291, 15.601], [6.627, 0.907, 13.2], [1.045, 10.384, 17.892], [5.195, 9.72, 16.621], [1.896, 1.62, 16.328], [5.819, 5.164, 20.116], [0.675, 10.155, 15.412], [3.028, 7.806, 13.879], [5.416, 7.414, 14.794], [9.946, 1.459, 16.626], [5.24, 8.564, 17.607], [4.789, 0.546, 17.192], [5.494, 5.167, 16.337], [0.729, 0.651, 16.629], [0.872, 5.962, 15.687], [7.5, 3.738, 15.448], [7.139, 2.136, 17.79], [6.533, 9.701, 15.891], [3.709, 3.248, 13.303], [7.04, 3.167, 12.927], [4.005, 7.769, 15.082], [4.636, 5.34, 21.114]]}, "structure_after_r2SCAN": {"cell_angstrom": [10.5, 10.5, 30.0], "elements": "Si Si Si O Si O Si O O O O Si Si Si Si O O Si O Si Si O O Si O Si O O Si O O Si O Si O Si Si O Si Si Si O O O O O O O O Si O O O O Si O O O O O O O O O O O O O O O O O O Hf Hf O O O O O O O O O Hf O O O O O O O O Hf O O O Hf O Hf O O Hf O Hf Hf Hf O O O Hf O O Hf Hf O O Hf O O Hf Hf O O O Hf Hf O O Hf Hf O Hf O O O O Hf Hf O O Hf O O O O P O O O O P O P O O O O O O O P Pr O O O P Pr P O", "tags": "10111100011101110101110110100110100001000111000001010100100100000101011121111211211122212221211122121122112222222211222211212111121121211212122111111111111111111111111111", "positions_angstrom": [[2.713, 7.225, 12.134], [4.583, 10.281, 6.122], [4.538, 5.965, 10.461], [8.339, 9.644, 14.28], [9.745, 8.83, 14.366], [8.158, 3.927, 10.119], [7.96, 3.932, 8.508], [3.571, 0.845, 5.364], [2.392, 4.998, 7.626], [0.268, 0.251, 11.623], [5.773, 6.69, 9.711], [8.922, 4.938, 11.158], [2.43, 1.911, 5.881], [2.565, 2.288, 15.895], [3.823, 2.895, 10.325], [3.07, 1.327, 10.019], [4.439, 0.126, 7.725], [1.501, 4.41, 11.549], [9.932, 1.533, 7.38], [9.23, 0.818, 11.332], [7.271, 9.995, 12.954], [4.235, 6.79, 11.848], [4.771, 2.489, 8.903], [0.577, 9.168, 11.573], [4.772, 4.368, 10.681], [3.667, 1.329, 8.526], [3.19, 6.381, 9.66], [2.744, 3.464, 5.453], [8.448, 7.494, 6.679], [7.176, 5.917, 15.654], [4.067, 2.353, 12.011], [3.612, 7.319, 6.409], [1.709, 5.975, 11.961], [7.721, 10.218, 5.94], [0.664, 5.128, 5.76], [2.115, 6.365, 8.458], [6.062, 6.389, 8.147], [8.25, 10.04, 11.681], [2.249, 4.91, 6.001], [8.604, 1.15, 8.234], [9.87, 1.815, 5.776], [2.374, 3.76, 10.386], [10.343, 8.574, 10.277], [8.956, 6.372, 10.353], [9.361, 3.34, 5.439], [0.924, 1.578, 5.312], [7.606, 2.42, 8.049], [9.434, 7.773, 7.957], [8.337, 8.736, 5.638], [9.915, 7.28, 9.421], [4.711, 6.505, 7.287], [2.064, 3.62, 12.941], [7.852, 10.403, 7.553], [6.569, 8.51, 12.993], [9.651, 4.77, 6.183], [9.295, 4.494, 7.755], [0.698, 6.346, 9.16], [6.132, 10.405, 5.595], [3.072, 6.178, 5.353], [-0.073, 4.31, 11.378], [4.128, 8.732, 5.823], [7.008, 7.414, 7.373], [8.808, 6.131, 5.848], [6.715, 4.896, 8.137], [2.352, 7.602, 7.419], [0.014, 8.554, 12.997], [8.712, 0.802, 5.197], [2.121, 8.61, 11.546], [2.51, 1.845, 7.508], [9.065, 0.971, 9.74], [8.12, 4.977, 12.536], [8.793, 2.055, 12.217], [7.782, 0.979, 24.597], [3.279, 4.742, 17.354], [4.908, 7.834, 19.516], [4.647, 3.821, 18.824], [5.865, 5.929, 19.662], [7.752, 2.73, 22.642], [8.793, 0.909, 21.099], [3.195, 1.951, 14.397], [0.098, 7.965, 24.67], [1.242, 4.218, 20.102], [9.032, 6.202, 18.854], [8.927, 4.535, 20.933], [3.907, 4.467, 23.126], [7.786, 7.972, 24.606], [7.75, 9.719, 22.65], [2.872, 6.38, 15.937], [5.027, 2.721, 22.83], [2.537, 0.972, 24.609], [7.755, 6.23, 22.641], [9.015, 2.772, 18.87], [-0.218, 6.224, 22.841], [1.84, 2.339, 20.695], [3.63, 7.747, 20.997], [9.154, 8.024, 21.053], [2.538, 7.963, 24.597], [6.496, 6.221, 24.223], [8.572, 9.694, 19.118], [9.162, 4.476, 23.128], [1.205, 5.345, 17.739], [6.62, 8.01, 20.567], [6.491, 2.725, 24.223], [2.503, 6.201, 22.649], [-0.412, 4.581, 18.717], [2.209, 6.347, 20.417], [9.162, 7.97, 23.14], [2.497, 9.724, 22.652], [2.498, 2.712, 22.643], [2.536, 4.458, 24.603], [9.163, 0.973, 23.135], [0.096, 0.974, 24.665], [0.093, 4.473, 24.661], [6.494, 9.723, 24.231], [7.022, 7.721, 14.705], [7.157, 4.319, 17.602], [-0.225, 2.723, 22.844], [1.247, 9.719, 24.24], [5.347, 7.968, 24.654], [-0.224, 9.72, 22.857], [8.171, 2.52, 16.988], [7.897, 2.64, 20.555], [5.341, 4.472, 24.652], [3.417, 6.244, 18.845], [7.783, 4.48, 24.593], [7.996, 6.462, 20.492], [4.936, 1.263, 18.671], [3.545, 1.667, 20.203], [6.272, 3.898, 20.778], [1.246, 6.215, 24.233], [7.238, -0.521, 20.491], [9.671, 4.045, 16.74], [3.906, 0.972, 23.132], [1.054, 7.826, 19.944], [5.344, 0.978, 24.656], [9.235, 7.421, 14.987], [5.317, 9.836, 19.445], [3.914, 7.967, 23.13], [-0.085, 9.502, 19.839], [5.022, 9.722, 22.846], [6.396, 1.36, 20.229], [1.246, 2.719, 24.231], [5.028, 6.217, 22.832], [0.831, 0.73, 20.394], [4.502, 4.023, 13.762], [2.04, 3.815, 15.792], [6.55, 4.658, 16.243], [3.456, 2.466, 17.24], [3.63, 8.788, 15.534], [6.432, 0.79, 13.253], [0.536, 9.998, 17.86], [4.815, 9.185, 16.535], [1.448, 1.118, 16.16], [5.16, 4.587, 20.037], [0.258, 9.608, 15.412], [2.647, 7.446, 13.787], [5.028, 6.959, 14.634], [9.488, 0.997, 16.481], [4.861, 8.012, 17.497], [4.361, 0.004, 17.081], [5.036, 4.814, 16.36], [0.266, 0.184, 16.541], [0.362, 5.504, 15.565], [7.022, 3.439, 15.357], [6.584, 1.631, 17.646], [6.154, 9.195, 15.806], [3.494, 3.044, 13.276], [6.777, 3.055, 12.793], [3.614, 7.293, 14.965], [3.93, 4.74, 20.982]]}, "notes_on_the_results": {"known_limit": "Where our DFT code holds a lanthanide's 4f shell in the core, it uses pslibrary's PAW files with an added f projector. That projector was set by agreement with VASP, so a repeat in VASP isn't wholly independent. "}, "run_times": ["melt and quench of 2 cells with the learned potential PET-MAD, 64 runs (170 atoms): 2,153 to 7,219 s each on 4 vCPUs (AMD EPYC, Intel Xeon).", "r²SCAN relaxation in our DFT code, 128 runs (170 atoms): 154 to 1,458 s each on 16 vCPUs (AMD EPYC, Intel Xeon).", "HSE06 single point in our DFT code, 4 runs (170 atoms): 589 to 889 s each on 16 vCPUs (AMD EPYC, Intel Xeon)."]}